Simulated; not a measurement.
{"formula": "PtSiSb", "space_group": "Pbca", "property": "spin–orbit splittings at the band edges", "method": {"name": "r²SCAN with spin–orbit coupling", "program": "dft", "known_error": "In our tests on 11 semiconductors with no atom heavier than tellurium, r²SCAN's split-off energies were typically 5% under the measured ones (in Carrier and Wei, arXiv:cond-mat/0403409), while its gaps are usually too narrow, and its spin splittings have had only one test against measurement (Sakano et al., arXiv:1205.3005)."}, "notes": ["The bands, and so the gap, were made self-consistent with spin–orbit coupling, with no atom moved.", "The crystal has an inversion, which with time reversal keeps every level twofold, so no band's spins are split.", "Coordinates of k are in the reciprocal axes of the conventional cell."], "caution": "The crystal's structure or ground state is in some doubt; see the notes after the results.", "values": {"r²SCAN_gap_without_the_coupling_eV": 0.21, "r²SCAN_gap_with_the_coupling_eV": 0.23, "valence_top_at": "near k = (0, 0.21, 0.21)", "conduction_bottom_at": "near k = (0, 0, 0.29)", "valence_spin_splitting_meV": 0, "valence_spin_splitting_coefficient_α_eV_Å": 0, "conduction_spin_splitting_meV": 0, "conduction_spin_splitting_coefficient_α_eV_Å": 0}, "structure": {"cell": {"a": 6.358, "b": 6.375, "c": 11.552}, "sites": [["Pt", "8c", 0.0114, 0.1188, 0.1064], ["Si", "8c", 0.1449, 0.7344, 0.5739], ["Sb", "8c", 0.1161, 0.0066, 0.3271]], "relaxed_in": "r²SCAN", "starting_structure": "a measured one from the Crystallography Open Database"}, "ground_state": {"method": "r²SCAN", "program": "dft", "energy_above_hull_meV_per_atom": 0, "magnetic_order": "none"}, "notes_on_the_results": {"notes": ["Without the coupling, neither edge is a threefold level that lies clear of the other bands, so no split-off energy is given.", "The remaining notes are on the crystal's structure and ground state.", "The ground state's band edges weren't searched for again with spin–orbit coupling, so its gap with that may be too wide.", "Without spin–orbit coupling, a narrow gap in r²SCAN of a compound of Sb, Te, Hg or Tl can be too wide as well as too narrow."]}, "run_times": {"this_property": ["r²SCAN+SOC single point with band energies (24 atoms, 36 k-points, with a search for the band edges over many further k-points): 38 s on 16 vCPUs (AMD EPYC)."]}}